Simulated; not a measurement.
{"formula": "Pu2Cl8F", "space_group": "P-1", "property": "Bader charges", "method": {"name": "r²SCAN+rVV10, with Bader's analysis of the density", "program": "our DFT code", "known_error": "In our tests on over 100 crystals, our DFT code's and VASP's mean charges of an element differed by 0.01 e in the median, and by about 0.3 e at most, in perchlorates, where our DFT code's match a calculation with all the electrons."}, "notes": ["Sites are numbered by element in the order of the structure's list, and are given only where an element's atoms differ by 0.05 e or more.", "A Bader charge is not an oxidation state: in a salt it's usually smaller, and in an alloy it also counts how the atoms share the space.", "Our own script averages the atoms' charges, and gives any maximum of the density on a bond between two like atoms of a non-metal or metalloid to those atoms.", "The values leave out spin–orbit coupling.", "The remaining notes are on the crystal's structure and ground state.", "A partly filled 5f shell has several states in r²SCAN, and a calculation can end in one that is up to 0.1 eV per atom above the lowest, with another gap and another ranking of the magnetic orders. An order of the 5f electrons can distort a crystal far more here than it really does: in our tests it strained a cubic one by 3.5%.", "r²SCAN puts the filled 5f levels of plutonium too high and the empty ones too low, so the real gap may be much wider than r²SCAN's, as it was by 1.5 to 2 eV in our tests of three dioxides.", "r²SCAN+rVV10 can choose the wrong magnetic order, or give one to a crystal that really has none."], "caution": "The crystal's structure or ground state is in some doubt; see the notes after the results.", "structure": {"cell": {"a": 6.085, "b": 6.677, "c": 7.17, "alpha": 74.36, "beta": 79.86, "gamma": 83.22}, "sites": [["Pu", "2i", 0.0019, 0.2017, 0.2092], ["Cl", "2i", 0.1451, 0.1647, 0.5551], ["Cl", "2i", 0.1821, 0.5651, 0.1164], ["Cl", "2i", 0.3394, 0.6215, 0.6418], ["Cl", "2i", 0.4242, 0.022, 0.1766], ["F", "1a", 0, 0, 0]], "relaxed_in": "r²SCAN+rVV10", "starting_structure": "a calculated one from the Alexandria database"}, "values": {"mean_charges_e": {"Pu": 2.34, "Cl": -0.49, "F": -0.74}, "charges_of_unlike_sites_e": {"Cl1": -0.57, "Cl2": -0.57, "Cl3": -0.5, "Cl4": -0.32}, "mean_basin_volumes_Å3": {"Pu": 17.6, "Cl": 28.3, "F": 13.6}}, "ground_state": {"method": "r²SCAN+rVV10", "program": "our DFT code", "energy_above_hull_meV_per_atom": 103, "magnetic_order": "antiferromagnetic"}, "notes_on_the_results": {"notes": ["The remaining notes are on the crystal's structure and ground state.", "The crystal's relaxation began in space group C2/m with 11 atoms in the primitive cell, and didn't keep that symmetry.", "The ground state's moments on plutonium are the spins alone, without the orbital moments that spin–orbit coupling brings. The real moments on plutonium, and their order, may be quite different, or they may vanish.", "Against the structure on which the magnetic orders were first compared, the lowest one's relaxation strains the crystal by up to 4.6% and shifts atoms by up to 0.65 Å."]}, "run_times": {"this_property": ["Our DFT code, r²SCAN+rVV10 single point with Bader charges (22 atoms, 72 k-points, spin-polarised): 18 min on 16 vCPUs (Intel Xeon)."]}}